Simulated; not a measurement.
{"material": "amorphous B₆₅Al₁₉Si₁₀Mg₆ oxide", "family": "silicate glasses and oxynitrides", "design": {"base": "B", "second": "Mg", "second_percent": 6, "third": "Si", "third_percent": 10, "fourth": "Al", "fourth_percent": 19, "nitrogen": 0}, "nominal_atomic_percent": {"Al": 7.54, "B": 25.79, "Mg": 2.38, "O": 60.32, "Si": 3.97}, "method": "One cell of this glass, which learned potentials quenched from the melt and DFT then relaxed. One cell's values scatter about the glass's. Springs kept the hot anions from pairing. So fast a quench leaves more disorder than a real glass has, and the composition may really crystallise or unmix. VASP then calculated the cells in r²SCAN+rVV10 at one k-point, without spin. A learned potential proposes how the ions follow a strain or a field, and directions in which it slides are pinned. That can leave one cell's modulus a fifth too high. The moduli are Voigt's averages, an upper bound. Neighbours are counted within 1.32 times the cation's usual distance to its three nearest anions, and their means are over the cations. The mean bond length averages each kind of bond's median. The formation energy is from the elements' crystals and molecules, with no correction. The electrons' responses are plain r²SCAN's. The spectrum is of independent electrons on a finer mesh, with the empty bands raised by HSE06's shift. Tauc's line is fitted where α is 30,000 to 200,000 per cm, and no gap is given where it ends well below the cells' lowest transitions. The index is at 633 nm, from ε∞ in a finite field, with that spectrum's dispersion.", "check_against_measurements": {"summary": "Against measurements on dense films and bulk glasses of oxides and oxynitrides, this method's mean error, and its root-mean-square error in a change, were: density 1% low and 5% (45 cases); Young's modulus 18% low and 21% (29 cases); index 1% high and 3% (34 cases); dielectric constant κ 3% low and 37% (76 cases); Tauc gap 13% low and 23% (31 cases, and 1 with no value). Over amorphous materials of all sorts, they were 1% high and 2% for 50 bond lengths, and 1% high and 13% for 53 coordination numbers. No formation energy or thermal conductivity was compared.", "properties": {"density": {"bar": "met", "least_change_taken_as_resolved": "12%"}, "Young's modulus": {"bar": "missed, with an error in a change of 21% (23% among films), against a bar of 11% and 64% for predicting no change", "least_change_taken_as_resolved": "26%"}, "refractive index": {"bar": "missed, with an error in a change of 4.1% among films, against a bar of 3.5% and 19% for predicting no change", "least_change_taken_as_resolved": "7%"}, "dielectric constant κ": {"bar": "missed, with an error in a change of 37% (45% among films), against a bar of 15% and 90% for predicting no change", "least_change_taken_as_resolved": "57%"}, "Tauc gap": {"bar": "missed, with an error in a change of 23%, against a bar of 9% and 39% for predicting no change", "least_change_taken_as_resolved": "26%"}, "mean bond length": {"bar": "missed, with an error in a change of 2.7% among films, against a bar of 2% and 22% for predicting no change", "least_change_taken_as_resolved": "4%"}, "mean coordination number": {"bar": "missed, with an error in a change of 13% (15% among films), against a bar of 10% and 69% for predicting no change", "least_change_taken_as_resolved": "17%"}}}, "atoms_in_the_cell": {"Al": 7, "B": 25, "Mg": 3, "O": 59, "Si": 4}, "density_g_per_cm3": 2.088, "youngs_modulus_gpa": 47.612, "mean_coordination": 3.513, "mean_bond_length_angstrom": 1.562, "formation_energy_ev_per_atom": -2.728, "static_dielectric_constant": 3.998, "refractive_index": 1.486, "tauc_gap_ev": 7.449, "bulk_modulus_gpa": 27.412, "shear_modulus_gpa": 19.666, "electronic_dielectric_constant": 2.185, "hse06_gap_between_levels_at_gamma_ev": 6.519, "failures": [], "structure_from_the_learned_potential": {"cubic_cell_side_angstrom": 10.737, "positions_angstrom": {"Al": [[3.594, 2.407, 7.355], [10.471, 3.307, 5.258], [3.162, 5.466, 7.013], [3.68, 0.822, 4.567], [9.811, 7.051, 5.636], [0.862, 2.306, 0.954], [3.444, 8.499, 3.209]], "B": [[6.835, 4.773, 9.202], [7.386, 8.257, 5.035], [6.19, 3.385, 7.292], [8.46, 0.343, 8.296], [10.173, 0.597, 4.419], [1.485, 1.705, 3.777], [5.009, 9.086, 5.444], [7.94, 10.536, 4.278], [10.107, 1.075, 9.851], [2.222, 5.959, 9.459], [3.601, 6.027, 4.368], [5.091, 0.739, 0.321], [0.86, 8.859, 7.16], [9.88, 4.712, 1.059], [7.367, 8.932, 8.437], [9.796, 2.265, 7.783], [1.27, 9.895, 3.776], [4.567, 5.237, 9.367], [5.522, 9.188, 10.067], [0.873, 5.461, 3.849], [1.961, 9.472, 9.268], [10.64, 6.349, 10.276], [3.369, 8.988, 0.396], [3.184, 2.28, 10.126], [2.598, 3.765, 4.893]], "Mg": [[7.751, 5.189, 5.445], [5.405, 3.751, 4.433], [2.064, 4.815, 1.037]], "O": [[10.369, 2.153, 9.025], [2.954, 3.763, 6.346], [5.708, 4.897, 10.019], [8.18, 7.991, 7.893], [3.381, 5.472, 10.105], [6.845, 4.781, 3.635], [7.778, 5.745, 9.262], [2.635, 2.397, 4.396], [5.809, 10.411, 10.596], [3.67, 9.216, 1.672], [6.921, 10.641, 3.377], [0.305, 1.629, 4.802], [5.296, 2.389, 7.407], [9.119, 5.859, 6.849], [10.599, 8.268, 6.533], [4.279, 9.723, 4.423], [2.512, 2.811, 0.472], [3.251, 6.451, 5.606], [3.976, 6.86, 3.39], [10.25, 3.183, 6.933], [9.831, 5.992, 0.569], [4.196, 1.353, 10.26], [5.354, 1.214, 1.571], [5.154, 1.728, 4.08], [2.97, 10.206, 8.646], [2.009, 6.07, 8.162], [8.8, 1.355, 7.433], [6.343, 4.049, 6.115], [6.023, 8.235, 5.16], [7.017, 3.725, 8.362], [0.077, 0.952, 0.241], [0.95, 2.17, 2.644], [1.472, 5.506, 2.696], [10.687, 6.24, 4.423], [0.888, 9.047, 8.541], [1.93, 9.37, 6.418], [2.107, 0.327, 3.767], [10.674, 10.161, 3.969], [10.168, 6.762, 9.097], [0.181, 3.912, 0.706], [2.821, 2.623, 8.87], [1.766, 8.702, 3.601], [9.132, 0.173, 9.483], [4.564, 5.314, 8.025], [8.832, 4.283, 1.801], [4.606, 9.289, 6.732], [7.46, 10.221, 7.975], [3.365, 0.842, 6.389], [7.352, 2.414, 2.766], [9.047, 3.834, 4.411], [1.28, 6.198, 10.445], [2.108, 9.175, 10.587], [8.847, 0.821, 4.454], [6.439, 8.517, 9.324], [3.612, 4.588, 4.178], [8.124, 7.137, 4.974], [1.202, 4.273, 4.758], [4.347, 8.535, 10.266], [8.085, 9.438, 5.032]], "Si": [[6.229, 1.29, 2.902], [8.036, 3.849, 3.11], [8.789, 6.537, 8.288], [3.22, 10.076, 7.071]]}}, "structure_relaxed_by_dft": {"cubic_cell_side_angstrom": 10.81, "positions_angstrom": {"Al": [[3.616, 2.492, 7.311], [10.55, 3.336, 5.205], [2.946, 5.492, 7.078], [3.773, 0.815, 4.657], [9.969, 7.153, 5.61], [0.951, 2.337, 0.956], [3.532, 8.513, 3.314]], "B": [[6.651, 4.871, 9.214], [7.512, 8.364, 5.143], [6.146, 3.671, 7.245], [8.538, 0.353, 8.358], [10.314, 0.595, 4.473], [1.584, 1.68, 3.812], [5.107, 9.149, 5.535], [8.056, 10.614, 4.438], [10.279, 1.121, 9.82], [2.043, 6.062, 9.519], [3.608, 6.049, 4.503], [5.132, 0.652, 0.403], [0.931, 8.902, 7.216], [9.85, 4.642, 1.041], [7.405, 8.964, 8.461], [9.815, 2.3, 7.758], [1.36, 9.94, 3.897], [4.429, 5.463, 9.413], [5.578, 9.179, 10.143], [0.931, 5.52, 3.828], [2.035, 9.457, 9.357], [10.518, 6.342, 10.301], [3.434, 8.924, 0.434], [3.312, 2.336, 10.223], [2.595, 3.785, 4.943]], "Mg": [[7.934, 5.329, 5.276], [5.494, 3.716, 4.786], [2.027, 4.917, 1.003]], "O": [[10.487, 2.193, 8.959], [2.734, 3.791, 6.438], [5.619, 5.284, 10.055], [8.133, 8.006, 7.813], [3.245, 5.68, 10.168], [6.86, 4.615, 3.675], [7.748, 5.631, 9.019], [2.704, 2.403, 4.465], [5.816, 10.421, 10.651], [3.71, 9.12, 1.722], [7.019, 10.667, 3.551], [0.36, 1.665, 4.783], [5.234, 2.746, 6.759], [9.264, 5.947, 6.771], [10.744, 8.339, 6.557], [4.367, 9.771, 4.503], [2.543, 2.942, 0.396], [3.043, 6.469, 5.667], [4.104, 6.899, 3.592], [10.214, 3.203, 6.861], [9.703, 5.884, 0.474], [4.221, 1.34, 10.494], [5.423, 1.014, 1.684], [5.242, 1.696, 4.15], [3.027, 10.241, 8.753], [1.806, 6.115, 8.222], [8.766, 1.412, 7.506], [6.584, 4.532, 6.312], [6.151, 8.324, 5.281], [6.5, 3.658, 8.576], [0.207, 1.03, 0.121], [1.136, 2.06, 2.61], [1.607, 5.611, 2.713], [10.797, 6.285, 4.396], [0.98, 9.008, 8.61], [1.989, 9.482, 6.499], [2.198, 0.299, 3.896], [0.017, 10.219, 4.064], [10.046, 6.827, 9.148], [0.179, 3.923, 0.84], [3.139, 2.681, 8.928], [1.859, 8.746, 3.723], [9.314, 0.184, 9.485], [4.37, 5.403, 8.068], [8.78, 4.174, 1.724], [4.672, 9.365, 6.82], [7.546, 10.277, 8.086], [3.452, 0.849, 6.491], [7.471, 2.266, 2.757], [9.157, 3.843, 4.31], [1.084, 6.231, 10.507], [2.183, 9.126, 10.67], [8.988, 0.818, 4.533], [6.502, 8.538, 9.374], [3.691, 4.599, 4.361], [8.28, 7.278, 4.907], [1.203, 4.276, 4.675], [4.426, 8.496, 10.374], [8.195, 9.558, 5.255]], "Si": [[6.303, 1.204, 2.994], [8.06, 3.739, 3.08], [8.772, 6.555, 8.193], [3.289, 10.157, 7.171]]}}, "run_times": ["melt and quench on the learned potential PET-MAD-S 1.6, 6 runs (96 to 101 atoms): 3,351 to 4,782 s each on 4 vCPUs (AMD EPYC, Intel Xeon).", "r²SCAN+rVV10 relaxation in VASP, 6 runs (96 to 101 atoms): 247 to 901 s each on 16 vCPUs (AMD EPYC, Intel Xeon).", "r²SCAN response to a field in VASP, 4 runs (96 to 101 atoms): 676 to 1,001 s each on 16 vCPUs (AMD EPYC, Intel Xeon).", "r²SCAN response to a field in VASP (again, by damped steps, as the Born charges had missed their sum rule) (101 atoms): 886 s on 16 vCPUs (Intel Xeon).", "r²SCAN+rVV10 force constants in VASP, 4 runs (96 to 101 atoms): 433 to 612 s each on 16 vCPUs (AMD EPYC, Intel Xeon).", "r²SCAN+rVV10 elastic constants in VASP, 6 runs (96 to 101 atoms): 589 to 1,099 s each on 16 vCPUs (AMD EPYC, Intel Xeon).", "HSE06 levels in VASP, 4 runs (96 to 101 atoms): 105 to 162 s each on 16 vCPUs (AMD EPYC, Intel Xeon).", "r²SCAN optical spectrum in VASP, 4 runs (96 to 101 atoms): 354 to 753 s each on 16 vCPUs (AMD EPYC, Intel Xeon)."]}